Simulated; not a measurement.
{"formula": "Rb2La2PaSe6", "space_group": "C2/m", "property": "electric field gradients and quadrupole couplings", "method": {"name": "r²SCAN+rVV10", "program": "dft", "known_error": "In our tests on 74 crystals, none a known magnet or with a U, 83 quadrupole couplings lay typically 10% from the measured ones, but small ones can be far off, and in four salts with nearly degenerate d orbitals Fe's Mössbauer splittings were mostly 1.6 to 3 times too large."}, "notes": ["The gradients are for atoms at rest. Vzz is the tensor's principal value of largest size. A coupling is the size of eQVzz/h, for the isotope's tabulated quadrupole moment Q (Stone, IAEA, INDC(NDS)-0833, 2021). A site's number counts its element's sites in the structure's order.", "Spin–orbit coupling is left out, which can move the gradients at and beside Pa. In our tests it moved some heavy elements' by next to nothing, and Bi's in Bi₂Se₃ by over half.", "The gradients are those of the magnetic state, whose order, uneven filling of the orbitals or slight distortion can give a site a gradient or an asymmetry that the structure's symmetry forbids. Where it makes a site's atoms differ, the largest is given. An NQR line leaves out the hyperfine field of that order, which would split it.", "The remaining notes are on the crystal's structure and ground state.", "Few compounds of Pa have been made, so a missing competing phase is likelier than usual.", "A partly filled 5f shell has several states in r²SCAN, and a calculation can end in one that is up to 0.1 eV per atom above the lowest, with another gap and another ranking of the magnetic orders.", "r²SCAN puts the filled 5f levels of protactinium too high and the empty ones too low, so the real gap may be much wider than r²SCAN's.", "With spin–orbit coupling a gap in r²SCAN+rVV10 is usually too narrow, so it needn't be nearer the real one than the gap without.", "r²SCAN+rVV10 can choose the wrong magnetic order, or give one to a crystal that really has none."], "caution": "The crystal's structure or ground state is in some doubt; see the notes after the results.", "values": {"sites": {"Rb": {"Vzz_1e21_V_per_m2": -3.49, "asymmetry": 0.15, "isotope": "87Rb", "quadrupole_coupling_size_MHz": 11.3, "highest_NQR_line_MHz": 5.65}, "La": {"Vzz_1e21_V_per_m2": 5.62, "asymmetry": 0.06, "Vzz_axis": "at 61° to its shortest bond (to Se)", "isotope": "139La", "quadrupole_coupling_size_MHz": 28.0, "highest_NQR_line_MHz": 6.0}, "Pa": {"Vzz_1e21_V_per_m2": null}, "Se1": {"Vzz_1e21_V_per_m2": -1.38, "asymmetry": 0.56}, "Se2": {"Vzz_1e21_V_per_m2": 0.82, "asymmetry": 0.75}}}, "structure": {"cell": {"a": 7.568, "b": 13.003, "c": 8.374, "beta": 107.76}, "sites": [["Rb", "4g", 0, 0.1703, 0], ["La", "4h", 0, 0.3342, 0.5], ["Pa", "2c", 0, 0, 0.5], ["Se", "4i", 0.2496, 0, 0.3016], ["Se", "8j", 0.2265, 0.1604, 0.6982]], "relaxed_in": "r²SCAN+rVV10", "starting_structure": "a calculated one from the Alexandria database"}, "ground_state": {"method": "r²SCAN+rVV10", "program": "dft", "energy_above_hull_meV_per_atom": 33, "magnetic_order": "ferromagnetic", "kind_of_order_is_decided_in_this_method": false}, "notes_on_the_results": {"notes": ["In 10²¹ V/m², Vzz comes out as +8.52 (asymmetry 0.37) at Pa. That isn't given as a value, since the f shell may be partly filled, and this calculation can't be relied on for which of its orbitals are filled.", "The remaining notes are on the crystal's structure and ground state.", "The ground state's moments on protactinium are the spins alone, without the orbital moments that spin–orbit coupling brings. The real moments on protactinium, and their order, may be quite different, or they may vanish.", "The magnetic order is undecided, since the lowest states are too close to rank with confidence. The spins lie 7.5 Å or more apart and hardly couple, so they would be paramagnetic at all but the lowest temperatures."]}, "run_times": {"this_property": ["r²SCAN+rVV10 single point with electric field gradients (11 atoms, 100 k-points, spin-polarised): 85 s on 16 vCPUs (Intel Xeon)."]}}